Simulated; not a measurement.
{"step": "Ir(CH2CHCH2)(CO)3* → Ir(CH2CCH2)(CO)3* + H*", "face": "Ir(111)", "about": "Part of a network of reactions for the thermal atomic layer deposition of Ir on itself. The slab was cut from the crystal at rev-vdW-DF2's lattice (a = 3.859 Å), and is 11.1 Å thick, with its lowest 67% of atoms held. In rev-vdW-DF2's tests of this slab with Cl, CO and an adatom, a finer k-mesh than the energies' moved an energy of adsorption by up to 0.02 eV (1.0%), a wider cell (where the site was the same) by 0.05 eV (2.3%), and more held layers by 0.06 eV (2.9%), where the percentages are of those energies' mean size.", "method": "Plane-wave PAW DFT in our DFT code. rev-vdW-DF2 made the structures and vibrations, from starts that learned potentials proposed, and r²SCAN+rVV10, optB88-vdW and RPBE are single points on those structures. optB88-vdW is close kin to rev-vdW-DF2, so their agreement shows little, and RPBE has no dispersion, so it binds large fragments too weakly. A star marks what is adsorbed. Each fragment is alone in its cell on a clean face, where a film that grows is crowded and rough. Energies are electronic, with no zero-point energy unless they say so. The slab is Ir150, with its lowest 100 atoms held, in a cell of 1.61 nm² by 30 Å, with a dipole correction. Its k-mesh is 2×2 shifted for structures and 3×3 shifted for energies, which are extrapolated from a Gaussian smearing of 0.2 eV. Each energy had a search for lower electronic states. rev-vdW-DF2's also tested for a magnet, and the other methods have spin only where it found one. Wavenumbers are with the slab held still, so by the reduced mass the stretch of a bond to one of its atoms is too low, by up to about half where that atom is much the lighter. Reactants and products are each at their lowest found, and apart, from runs that aren't among those timed here. For a metal complex that any cycle doses, a whole silane, H2, O2, O3 and N2O, that is only among the forms in which it lands from the gas. Free molecules and solids were relaxed in rev-vdW-DF2 too, in cells and meshes of their own, and each method has one cutoff for them and the slab. Atoms count as bonded within 1.22 times the sum of their covalent radii plus 0.1 Å, and hollows of different stacking aren't told apart.", "search": "The learned potential PET-MAD began 18 scans and 40 guesses with the bonds half made, and refined the lowest, which it also tried at 24 other places. Another learned potential climbed from 32 copies of the lowest tops. A second search began from a low pose of Ir(CH2CHCH2)(CO)3* that DFT had relaxed, and DFT also tried pulling that apart. DFT tried 1 of the lowest paths, and a lower one may exist. Moves between sites and conformers are taken to be faster than the step. One calculator jumped between all these structures, which is the likely cause of any warning on its trajectory's energy.", "known_errors": ["Against 15 barriers of small molecules on Ru, Rh, Ir and NiAl, derived from measurements (three are those of functionals that match molecular beams, one of them RPBE), the mean absolute error was 0.41 eV (46% of the mean size) in rev-vdW-DF2, 0.50 (55%) in r²SCAN+rVV10, 0.35 (39%) in optB88-vdW and 0.16 (18%) in RPBE. On average rev-vdW-DF2 put the 7 from the gas 0.56 eV (77%) too low, the 5 splittings on the surface 0.29 eV (31%) too low and the 3 recombinations 0.28 eV (22%) too high. In rev-vdW-DF2, 29 differences between them of over 0.2 eV (0.87 on average) were 58% off, and 86% had the right sign. So rev-vdW-DF2 missed our pass mark (0.2 eV and 25%, with differences under 50% off and 85% right in sign). RPBE met it. Trends between faces are barely tested. No measured case had a halogen, a precursor or a large ligand, or was on Mo or a silicide.", "In all 26 whole reactions that were checked against tabulated enthalpies (of metal halides, carbonyls and RuO₄), all four methods put the way from the gaseous precursor to the film too far uphill, by a mean 1.6 to 1.9 eV a molecule (47% to 57% of the mean size). Their spread doesn't show this error, and how it's shared among the steps is unknown.", "A random 162 steps were searched again on PET-MAD alone, about three times as hard and from another seed. In rev-vdW-DF2 its top was over 0.1 eV lower (about 14% of a typical barrier) in 24, and that much higher in 11. Only 10 of the lower ones were converged saddles that lead to the products, and those were at most 0.5 eV lower.", "As a test of the program alone, VASP made r²SCAN+rVV10 single points on the same structures for 1099 steps of smaller fragments without spin. Its barriers differed from our DFT code's by a mean 0.004 eV (0.6% of their mean size), and by at most 0.03."], "outcome": "The top is a saddle that was converged on DFT's forces, with a negative curvature along its mode. DFT relaxations from its two sides gave the structures before and after it. Those could stop at 0.05 eV/Å, so either may be a shelf and no true minimum.", "top_above_the_reactants_eV": {"rev-vdW-DF2": 0.44, "r²SCAN+rVV10": 0.4, "optB88-vdW": 0.51, "RPBE": 0.52, "range": "0.12 eV, 26% of their mean size (0.11 eV without RPBE)"}, "top_above_the_free_molecule_eV": {"rev-vdW-DF2": -3.47, "r²SCAN+rVV10": -4.17, "optB88-vdW": -3.27, "RPBE": -1.27, "range": "2.90 eV, 95% of their mean size (0.90 eV without RPBE)", "signs": "agree"}, "reaction_energy_eV": {"rev-vdW-DF2": -0.28, "r²SCAN+rVV10": -0.32, "optB88-vdW": -0.25, "RPBE": -0.18, "range": "0.14 eV, 54% of their mean size (0.07 eV without RPBE)", "signs": "agree"}, "rates": {"about": "By transition-state theory, at kT/h over the highest in free energy of the top and the two sides, with no tunnelling, diffusion or count of equivalent paths. Where two fragments meet, a constant is per site, and is to be multiplied by both coverages. The adsorbate's atoms vibrate harmonically on a rigid slab, with imaginary modes and those under 50 cm⁻¹ raised to that, which understates the entropy of what is loosely bound.", "°C": [200, 300, 400], "forward": {"rev-vdW-DF2_zero_point_change_to_the_top_eV": -0.17, "rev-vdW-DF2_prefactor_over_the_top_at_300_°C_per_s": "1.5e+13", "log10_rate_constant_per_s": {"rev-vdW-DF2": [10.2, 10.7, 11.2], "r²SCAN+rVV10": [10.6, 11.1, 11.5], "optB88-vdW": [9.4, 10.1, 10.7], "RPBE": [9.3, 10.0, 10.6], "range": [1.3, 1.1, 0.9], "range_without_RPBE": [1.2, 1.0, 0.8]}}, "backward": {"rev-vdW-DF2_zero_point_change_to_the_top_eV": 0.0, "rev-vdW-DF2_prefactor_over_the_top_at_300_°C_per_s": "2.2e+12", "log10_rate_constant_per_s": {"rev-vdW-DF2": [4.6, 6.0, 6.9], "r²SCAN+rVV10": [4.6, 6.0, 6.9], "optB88-vdW": [4.2, 5.6, 6.6], "RPBE": [4.8, 6.1, 7.0], "range": [0.6, 0.5, 0.4], "range_without_RPBE": [0.4, 0.4, 0.3]}}, "from_the_gas": {"about": "Of an ideal gas that is trapped at every collision, and then either leaves or takes this step, on 15 sites a nm².", "collisions_per_site_and_s_at_10_Pa": [4500.0, 4100.0, 3800.0], "log10_chance_per_collision": {"rev-vdW-DF2": [0.0, 0.0, 0.0], "r²SCAN+rVV10": [0.0, 0.0, 0.0], "optB88-vdW": [0.0, 0.0, 0.0], "RPBE": [0.0, 0.0, 0.0], "range": [0.0, 0.0, 0.0], "range_without_RPBE": [0.0, 0.0, 0.0]}}}, "in_rev-vdW-DF2": {"apart": {"Ir(CH2CHCH2)(CO)3*": "Ir to 3 Ir; C to 1 Ir (×2); C to 3 Ir", "Ir(CH2CCH2)(CO)3*": "Ir to 3 Ir; C to 1 Ir (×5)", "H*": "H to 1 Ir"}, "along_the_path": {"before": {"eV_against_the_top_on_the_structures_mesh": -0.04, "parting_C5–H6_Å": 1.23, "bonded": "Ir to 3 Ir; C to 2 Ir; H to 1 Ir; C to 1 Ir (×3)"}, "top": {"eV_against_the_top_on_the_structures_mesh": 0.0, "parting_C5–H6_Å": 1.44, "bonded": "Ir to 3 Ir; C to 2 Ir; H to 1 Ir; C to 1 Ir (×3)"}, "after": {"eV_against_the_top_on_the_structures_mesh": -0.5, "parting_C5–H6_Å": 2.82, "bonded": "Ir to 3 Ir; C to 2 Ir; H to 2 Ir; C to 1 Ir (×3)"}}, "at_the_top": {"bonds_to_the_slab_Å": {"Ir1–Ir(s)": [2.68, 2.73, 2.86], "C5–Ir(s)": [2.17, 2.26], "H6–Ir(s)": [1.67], "C7–Ir(s)": [2.11], "C10–Ir(s)": [1.96], "C14–Ir(s)": [2.02]}, "own_bonds_Å": {"Ir1–C2": 2.15, "C2–C5": 1.49, "C5–C7": 1.49, "Ir1–C10": 2.2, "C10–O11": 1.18, "Ir1–C12": 1.88, "C12–O13": 1.15, "Ir1–C14": 2.02, "C14–O15": 1.18}, "bader_charge_e": -0.35, "bader_charges_e": {"Ir1": 0.47, "C2": -0.1, "C5": -0.18, "C7": -0.1, "C10": 0.83, "O11": -1.08, "C12": 0.99, "O13": -1.08, "C14": 0.84, "O15": -1.09}, "work_function_eV": {"clean": 5.75, "with_it": 5.59}, "d_band_centre_of_the_bonded_atoms_when_clean_eV": -2.13, "largest_move_of_a_slab_atom_Å": 0.24, "wavenumbers_cm-1": "508i 29 52 60 65 70 89 126 184 198 205 243 279 315 363 396 415 427 445 450 463 491 534 545 558 599 660 719 767 894 997 1029 1060 1089 1171 1381 1394 1780 1821 1890 2023 2934 2936 2996 3015", "structure_Å": "Ir1 0.00 0.00 2.37; C2 -1.06 -1.79 2.89; H3 -0.84 -2.14 3.90; H4 -2.13 -1.59 2.76; C5 -0.47 -2.65 1.82; H6 -1.48 -3.67 1.78; C7 0.79 -3.41 2.08; H8 1.55 -2.81 2.60; H9 0.63 -4.38 2.59; C10 1.70 1.37 2.13; O11 2.38 1.90 2.93; C12 0.23 0.28 4.21; O13 0.37 0.43 5.34; C14 -1.62 1.19 2.17; O15 -2.32 1.72 2.97; Ir(s) -0.08 -1.41 0.09; Ir(s) -1.50 1.03 0.16; Ir(s) 1.35 1.05 0.23; Ir(s) -1.46 -3.73 0.11; Ir(s) 1.34 -3.74 0.06"}}, "notes": ["Whatever has over nine atoms other than H is in a wider cell than the rest. Each energy is taken against its own cell's clean slab."], "doubts": ["Some of these results are doubtful; see the notes after them."], "notes_on_the_results": {"doubts": ["Ir(CH2CHCH2)(CO)3* has a ligand that touches its Ir only by another atom than the usual C, which is 2.81 Å away.", "Ir(CH2CHCH2)(CO)3* is 0.35 eV higher in rev-vdW-DF2 in the lowest pose found with no bond past the usual limit.", "On PET-MAD the molecule broke as it landed in 58 of 112 tries, so it probably also has a faster way to split than this one."]}, "run_times": ["a search for a fragment's poses with the learned potential PET-MAD (165 atoms): 4,742 s on 16 vCPUs (AMD EPYC).", "a search for a step's saddles with the learned potential PET-MAD, 2 runs (165 atoms): 2,448 to 4,137 s each on 16 vCPUs (AMD EPYC).", "rev-vdW-DF2 search for a saddle and its ends in our DFT code, with the learned potential PET-MAD choosing the steps, 3 runs (165 atoms): 1,655 to 17,995 s each on 16 vCPUs (AMD EPYC).", "rev-vdW-DF2 relaxation of a slab in our DFT code (150 atoms): 177 s on 16 vCPUs (AMD EPYC).", "a run of our DFT code that needed more memory, 2 runs (150 to 165 atoms): 260 to 277 s each on 16 vCPUs (AMD EPYC).", "rev-vdW-DF2 single point on a slab in our DFT code, with a search for lower electronic states, 2 runs (150 to 165 atoms): 730 to 962 s each on 32 vCPUs (AMD EPYC).", "r²SCAN+rVV10 single point on a slab in our DFT code, with a search for lower electronic states, 2 runs (150 to 165 atoms): 475 to 822 s each on 16 vCPUs (AMD EPYC).", "optB88-vdW single point on a slab in our DFT code, with a search for lower electronic states, 2 runs (150 to 165 atoms): 189 to 357 s each on 16 vCPUs (AMD EPYC).", "RPBE single point on a slab in our DFT code, with a search for lower electronic states, 2 runs (150 to 165 atoms): 123 to 166 s each on 16 vCPUs (AMD EPYC).", "rev-vdW-DF2 single point on a slab in our DFT code, with a search for lower electronic states (150 atoms): 111 s on 16 vCPUs (AMD EPYC).", "searches for saddles and their ends with a learned potential, and not DFT (165 atoms): 25 s on one shared H100.", "rev-vdW-DF2 force constants of an adsorbate by finite differences in our DFT code, 3 runs (165 atoms): 2,344 to 2,703 s each on 16 vCPUs (AMD EPYC)."]}